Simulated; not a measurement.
{"formula": "BaMgVF6", "space_group": "P-31c", "property": "effective masses", "method": {"name": "r²SCAN+U without spin–orbit coupling or phonons, as the bare bands' conductivity masses, averaged over each edge's carriers at 300 K", "program": "The DFT code and BoltzTraP2 26.3.1"}, "notes": ["A carrier's mass is the harmonic mean over directions.", "The distance to the next band is the least at one k-point, among the states within 0.1 eV of the edge.", "A density-of-states mass is that of one band with both spins which would hold as many carriers.", "The moments are held in their order, which a real crystal may have lost at 300 K. Another order, even of nearly the same energy, can halve or double a heavy mass.", "Values are capped at 50 mₑ. A heavier mass is only rough, and the interpolation's noise can make it far too light.", "These masses can depend strongly on the U, and with the same U two codes differed by a quarter in one of our tests. Real carriers in such a crystal may hop as small polarons, which are left out.", "Coordinates of k are in the reciprocal axes of the conventional cell.", "The remaining notes are on the crystal's structure and ground state.", "In our tests on five chlorides and bromides, the gap in r²SCAN with a U was up to 1.5 eV too narrow. We have tested no fluoride, whose gap may be several eV too narrow.", "r²SCAN+U can choose the wrong magnetic order, or give one to a crystal that really has none."], "caution": "Some of these results are doubtful; see the notes after them.", "values": {"electron_mass_mₑ": 0.56, "electron_masses_by_direction_mₑ": {"in the ab plane": 0.55, "along c": 0.58}, "electron_density_of_states_mass_mₑ": 0.35, "effective_density_of_conduction_states_at_300_K_per_cm3": 5.1e+18, "conduction_bottom_at": "Γ", "distance_to_the_next_conduction_band_of_its_spin_eV": 0.95, "distance_to_the_conduction_bottom_of_the_other_spin_eV": 0.2, "hole_mass_mₑ": "over 50", "hole_masses_by_direction_mₑ": {"in the ab plane": "over 50", "along c": "over 50"}, "hole_density_of_states_mass_mₑ": 31, "effective_density_of_valence_states_at_300_K_per_cm3": 4.2e+21, "valence_top_at": "near k = (0.67, −0.33, 0.14)", "distance_to_the_next_valence_band_of_its_spin_eV": 0.0, "distance_to_the_valence_top_of_the_other_spin_eV": "over 3"}, "structure": {"cell": {"a": 5.41, "c": 11.091}, "sites": [["Ba", "2b", 0, 0, 0], ["Mg", "2c", "1/3", "2/3", 0.25], ["V", "2d", "2/3", "1/3", 0.25], ["F", "12i", 0.0132, 0.3782, 0.1498]], "relaxed_in": "r²SCAN+U (U = 1 eV on V)", "starting_structure": "a calculated one from the Alexandria database"}, "ground_state": {"method": "r²SCAN+U", "program": "dft", "energy_above_hull_meV_per_atom": 30, "magnetic_order": "ferromagnetic", "kind_of_order_is_decided_in_this_method": false}, "notes_on_the_results": {"notes": ["The valence band comes within 0.02 eV of its top at Γ too.", "Holes, whose edge lies at a point near k = (0.67, −0.33, 0.14): 71 mₑ in the ab plane and 230 along c, with a harmonic mean of 93. Their band comes within 0.02 eV of that edge at Γ, where the gap counts as direct. Their density-of-states mass, that of one band with both spins which would hold as many carriers as all their valleys do, is 30.5 mₑ. At the edge's own wavevector, the next band of its spin lies 0.02 eV lower. Among the states within 0.1 eV of the edge, that vertical distance falls to zero. The other spin's edge lies about 5.19 eV lower.", "A check of the slopes at some points suggests that the interpolation makes the holes about 8% too heavy.", "The remaining notes are on the crystal's structure and ground state.", "The magnetic order is undecided, since the lowest states are too close to rank with confidence.", "The gap depends on the order: in r²SCAN+U and on the same k-points, another state, with opposed spins and no net moment, has a gap that is 0.10 eV wider."], "on_the_method": {"known_error": "We have no test on magnets or on bands as narrow as its holes', whose masses depend strongly on the functional and the U, and whose real carriers often hop as small polarons."}}, "run_times": {"this_property": ["r²SCAN+U single point with band energies, 6 runs (18 atoms, 196 k-points, spin-polarised): from 12 s (bands at 1 k-point) to 78 s (bands at 320 k-points) on 16 vCPUs (AMD EPYC), summing to 3.1 min.", "BoltzTraP2, band interpolation and Boltzmann transport (18 atoms, 9 bands, 122 irreducible k-points): 6 s on 4 vCPUs (AMD EPYC).", "Together these used 50 vCPU-minutes."]}}